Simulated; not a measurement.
{"formula": "K2SrCu2Cl6", "space_group": "C2/m", "property": "effective masses", "method": {"name": "r²SCAN+rVV10 without spin–orbit coupling or phonons, as the bare bands' conductivity masses, averaged over each edge's carriers at 300 K", "program": "The DFT code and BoltzTraP2 26.3.1", "known_error": "We have no test on bands as narrow as its holes', whose masses depend strongly on the functional, and whose real carriers often hop as small polarons, while in our tests the electrons' masses of 12 semiconductors were 8% off HSE06's."}, "notes": ["A carrier's mass is the harmonic mean over directions.", "The distance to the next band is the least at one k-point, among the states within 0.1 eV of the edge.", "Coordinates of k are in the reciprocal axes of the conventional cell.", "The remaining notes are on the crystal's structure and ground state.", "r²SCAN binds monovalent Cu in halides too weakly against divalent Cu and the metal, by 0.3 to 0.5 eV for each Cu atom in our tests against measurement. So it makes the real CuCl, CuBr and CuI unstable, and halides with less Cu too stable.", "r²SCAN+rVV10 puts Cu's and Ag's filled d levels too high, so such a compound's gap is typically 1 to 2 eV too narrow, and can close."], "values": {"electron_mass_mₑ": 0.5, "electron_masses_by_direction_mₑ": {"along b": 0.46, "at 9° from the normal to the bc plane": 0.47, "at 9° from c": 0.58}, "electron_density_of_states_mass_mₑ": 0.49, "effective_density_of_conduction_states_at_300_K_per_cm3": 8.5e+18, "conduction_bottom_at": "Γ", "distance_to_the_next_conduction_band_eV": 0.91, "hole_mass_mₑ": 5.1, "hole_masses_by_direction_mₑ": {"along b": 2.1, "at 12° from a": 11, "at 12° from the normal to the ab plane": 44}, "hole_density_of_states_mass_mₑ": 5.9, "effective_density_of_valence_states_at_300_K_per_cm3": 3.6e+20, "valence_top_at": "zone-boundary point k = (0, 0, 0.5)", "distance_to_the_next_valence_band_eV": 0.02}, "structure": {"cell": {"a": 12.623, "b": 7.366, "c": 7.482, "beta": 119.84}, "sites": [["K", "4i", 0.2323, 0, 0.6958], ["Sr", "2a", 0, 0, 0], ["Cu", "4i", 0.4553, 0, 0.2998], ["Cl", "4i", 0.2533, 0, 0.1264], ["Cl", "8j", 0.0669, 0.2535, 0.3277]], "relaxed_in": "r²SCAN+rVV10", "starting_structure": "a calculated one from the Alexandria database"}, "ground_state": {"method": "r²SCAN+rVV10", "program": "dft", "energy_above_hull_meV_per_atom": 74, "magnetic_order": "none"}, "run_times": {"this_property": ["r²SCAN+rVV10 single point with band energies, 5 runs (11 atoms, 30 k-points): from 8 s (bands at 56 k-points) to 45 s (bands at 247 k-points) on 16 vCPUs (Intel Xeon), summing to 2.1 min.", "BoltzTraP2, band interpolation and Boltzmann transport (11 atoms, 6 bands, 426 irreducible k-points): 6 s on 4 vCPUs (AMD EPYC).", "Together these used 34 vCPU-minutes."]}}